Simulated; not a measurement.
{"material": "amorphous SiO₂/largely crystalline HfO₂ with an oxide layer of Sm, at 3.6×10¹⁴ cations/cm²", "family": "thinner and thicker dipole layers between amorphous silica and largely crystalline hafnia", "design": {"dopant": "Sm", "codopant": null, "share": 50, "cations": 4}, "added_cations_1e14_per_cm2": {"Sm": 3.63}, "method": "Learned potentials made this structure. NEP89 quenched the two films, and PET-MAD relaxed them, and then, with every mass set to 25 u, melted the middle of the stack at 5000 K, held it at 3200 K for 4.5 ps, cooled it to 1400 K in 9 ps and then to 100 K, and relaxed it. r²SCAN in our DFT code at 500 eV (PAW, Γ point, dipole correction) then relaxed it for up to 12 steps, towards 0.12 eV/Å. Atoms tagged 0 stayed where the potentials put them, and those tagged 2 moved as one body. The undoped stacks' and crystalline oxides' values were calculated beforehand in our DFT code, with the same PAW files. A threshold shift is the vacuum step of a blank, which is the same stack with a layer of HfO₂, less this stack's. The learned potential is poor for open 4f shells, so it melted Y in place of Sm, and only the DFT relaxation tells the two apart. There Sm is trivalent, with its 4f electrons held in the core, so their levels are left out of the gap. The blank's layer has as many cations as this one. What HSE06 adds to the blank is taken from a blank with eight. No cell was tested for whether bonds still join the silica to the hafnia.", "check_against_measurements": "At this dose the method failed its check. With La, Al and Y, mean shifts from the blank were 0.165 V off, where predicting no shift gives 0.166, though the three came out in the measured order. From the stack with no layer, which wasn't the check's zero, they were 0.05 V off. The measured values were interpolated or scaled from other doses, and the other elements and quantities are unchecked at this one. No measured shift was compared for Sm.", "limits": "There is no silicon channel, gate metal or fixed charge, and the layer was put at the interface by hand. The potentials have no explicit long-range electrostatics. PET-MAD's energies favour large dipoles more than r²SCAN's do, so it probably exaggerates differences between layers. The slab's free faces can set its gap. The melt's height is fixed by an assumed volume for each oxide, which the added thickness mostly repeats.", "note": "This is one small glass. Its step scatters from glass to glass by 0.6 to 1.2 V, depending on the layer, so only the mean of many is a prediction. A state's shares are as our DFT code divides it among the atoms, and another division would give other shares.", "caution": "Some of these results are doubtful; see the notes after them.", "zero_of_the_shifts": "The blank only adds HfO₂ to HfO₂, which should shift nothing, yet its vacuum step lies 0.21 ± 0.05 V from that of the stack with no layer, for an unknown cause. So the zero of these shifts is unsure by about that much, and those from the blank were mostly more negative than the measured ones.", "threshold_shift_of_all_cells_V": {"mean": -0.344, "standard_error": 0.074, "cells": 128, "mean_from_the_stack_with_no_layer": -0.13}, "r2SCAN": {"vacuum_step_hafnia_less_silica_eV": -0.538, "slab_gap_eV": 4.301, "highest_filled_state_shares": {"O": 0.95, "Si": 0.0, "Hf": 0.05, "Sm": 0.0}, "lowest_empty_state_shares": {"O": 0.41, "Si": 0.0, "Hf": 0.59, "Sm": 0.0}, "threshold_shift_V": -0.634, "largest_force_left_eV_per_angstrom": 0.112, "dopants": {"Sm": {"effective_coordination_number": 4.44, "oxygen_bond_angstrom": 2.263, "share_of_its_oxygens_on_Si": 0.21, "share_of_its_oxygens_on_Hf": 0.79}}, "Si_O_Si_bridges": 45, "oxygens_on_one_Si": 6, "O_O_bonds": 0}, "structure_from_the_learned_potentials": {"cell_angstrom": [10.5, 10.5, 28.0], "elements": "O Si O Si O O O Si O O Si Si O O Si Si O Si O Si O O O O O O Si O O Si Si O Si O O O O O O O O O Si O Si Si Si Si O O O O O O O O Si Si O O O O Si Si O O Si O O O O Si O O Hf O Hf O O O O O O O Hf Hf O Hf O O O O O O O O O O O Hf O Hf O O O Hf Hf O Hf O Hf O O O O Hf O O O O O Hf Hf Hf O Hf O Hf O O O O O Hf Hf O Hf Hf Hf O Hf O Hf O O O Sm O O O Sm O Sm Sm", "tags": "1001101011100111000101100011100111001000000110010111100010001011001111101211211111111112221221112222222121112221222121212221111122212112222111221111111111", "positions_angstrom": [[5.784, 9.704, 13.348], [8.084, 5.656, 6.57], [2.458, 1.23, 7.766], [0.712, 1.43, 11.949], [3.897, 6.005, 9.876], [4.621, 7.228, 5.475], [2.549, 2.961, 9.804], [8.967, 0.831, 7.154], [3.753, 6.841, 12.438], [5.906, 7.521, 9.95], [2.982, 3.21, 11.332], [7.81, 8.662, 6.771], [7.625, 8.585, 8.404], [8.297, 6.644, 10.548], [2.984, 6.197, 11.218], [6.456, 8.987, 9.46], [8.011, 5.58, 8.198], [2.859, 3.557, 5.737], [8.404, 7.239, 6.243], [0.019, 6.986, 14.674], [5.014, 1.647, 7.212], [0.027, 8.089, 13.443], [9.985, 2.471, 11.967], [6.356, 9.006, 6.139], [0.539, 3.223, 7.934], [4.599, 8.04, 7.938], [6.02, 3.338, 10.812], [9.295, 4.312, 10.201], [6.226, 4.989, 10.86], [5.016, 5.669, 5.889], [3.93, 6.607, 8.364], [6.929, 9.588, 10.898], [1.238, 7.38, 9.191], [2.499, 4.703, 11.718], [9.648, 1.973, 6.205], [4.716, 5.544, 7.467], [0.892, 0.782, 10.472], [10.43, 6.488, 8.922], [6.643, 5.344, 5.805], [5.637, 10.237, 8.728], [2.336, 6.854, 8.122], [2.965, 3.714, 7.348], [6.07, 1.26, 8.359], [7.407, 2.769, 11.445], [6.73, 6.538, 10.958], [10.417, 3.417, 6.416], [4.815, 8.59, 6.409], [9.878, 9.304, 12.545], [9.85, 0.458, 8.448], [9.84, 9.334, 10.916], [8.354, 9.364, 13.058], [2.147, 2.138, 12.237], [1.718, 7.095, 10.72], [3.967, 4.629, 5.142], [7.546, 1.38, 7.712], [0.984, 8.976, 9.014], [6.874, 9.023, 12.437], [3.644, 0.997, 6.624], [3.87, 9.921, 6.194], [9.304, 4.615, 6.185], [4.596, 3.081, 11.593], [1.226, 3.705, 5.433], [9.068, 5.745, 9.438], [8.839, 3.557, 11.585], [8.76, 9.914, 6.366], [3.258, 1.998, 5.377], [0.083, 10.14, 9.659], [6.66, 7.328, 12.417], [5.893, 2.46, 9.455], [8.582, 4.606, 12.77], [6.574, 3.446, 17.406], [2.073, 2.758, 8.3], [8.975, 6.866, 15.392], [3.275, 9.157, 21.036], [8.218, 4.95, 14.652], [5.15, 0.552, 18.482], [1.522, 8.043, 21.322], [8.392, 0.552, 18.481], [3.724, 0.823, 15.958], [6.591, 6.337, 17.556], [5.039, 4.493, 19.374], [6.771, 9.004, 17.146], [1.187, 0.478, 17.785], [1.243, 7.296, 15.677], [1.372, 4.093, 15.213], [3.118, 4.532, 18.842], [8.604, 3.377, 19.136], [10.273, 0.13, 22.425], [8.522, 4.228, 22.851], [5.02, 4.227, 22.858], [9.301, 0.722, 15.931], [8.524, 1.422, 22.8], [1.525, 9.482, 22.849], [1.405, 5.893, 18.811], [3.279, 8.944, 17.44], [6.517, 1.413, 15.774], [10.272, 9.158, 21.035], [8.521, 9.48, 22.851], [5.022, 6.67, 22.801], [3.274, 5.377, 22.427], [10.27, 1.38, 20.84], [3.275, 0.127, 22.427], [1.52, 6.672, 22.794], [8.783, 3.502, 15.73], [1.518, 1.423, 22.797], [8.091, 1.951, 16.847], [10.405, 4.499, 18.791], [0.323, 0.14, 12.975], [6.773, 0.128, 22.427], [3.275, 3.908, 21.036], [8.521, 2.792, 21.325], [3.522, 2.874, 17.684], [6.769, 3.909, 21.037], [3.274, 1.381, 20.845], [5.023, 9.478, 22.854], [1.775, 7.556, 17.651], [6.767, 6.631, 20.845], [10.171, 8.62, 17.269], [6.77, 9.159, 21.035], [1.512, 3.288, 19.324], [10.272, 6.63, 20.841], [8.521, 8.043, 21.325], [6.771, 5.377, 22.429], [8.364, 7.547, 17.41], [6.252, 4.764, 14.713], [10.24, 9.918, 18.816], [5.328, 8.371, 19.272], [3.273, 0.778, 17.86], [1.525, 4.23, 22.85], [3.274, 6.631, 20.843], [5.026, 1.421, 22.803], [1.142, 2.272, 14.764], [8.524, 6.669, 22.795], [4.95, 7.572, 17.491], [6.696, 9.98, 19.01], [10.274, 3.906, 21.036], [5.022, 8.041, 21.326], [1.524, 2.792, 21.323], [10.274, 5.378, 22.424], [8.466, 8.538, 19.218], [6.966, 4.724, 18.817], [4.968, 7.809, 15.488], [5.022, 2.79, 21.327], [6.771, 1.383, 20.843], [0.63, 4.163, 16.99], [0.173, 5.43, 14.219], [0.727, 0.39, 15.494], [3.502, 6.192, 17.563], [3.346, 4.456, 15.05], [8.907, 5.851, 18.317], [5.491, 10.013, 15.404], [1.279, 8.615, 19.27], [4.597, 6.134, 14.226], [4.969, 3.041, 15.971]]}, "structure_after_r2SCAN": {"cell_angstrom": [10.5, 10.5, 28.0], "elements": "O Si O Si O O O Si O O Si Si O O Si Si O Si O Si O O O O O O Si O O Si Si O Si O O O O O O O O O Si O Si Si Si Si O O O O O O O O Si Si O O O O Si Si O O Si O O O O Si O O Hf O Hf O O O O O O O Hf Hf O Hf O O O O O O O O O O O Hf O Hf O O O Hf Hf O Hf O Hf O O O O Hf O O O O O Hf Hf Hf O Hf O Hf O O O O O Hf Hf O Hf Hf Hf O Hf O Hf O O O Sm O O O Sm O Sm Sm", "tags": "1001101011100111000101100011100111001000000110010111100010001011001111101211211111111112221221112222222121112221222121212221111122212112222111221111111111", "positions_angstrom": [[5.88, 9.861, 13.252], [8.084, 5.656, 6.57], [2.458, 1.23, 7.766], [0.813, 1.554, 11.823], [3.926, 6.016, 9.868], [4.621, 7.228, 5.475], [2.579, 3.062, 9.781], [8.967, 0.831, 7.154], [3.813, 7.046, 12.34], [5.905, 7.601, 9.996], [3.062, 3.3, 11.303], [7.81, 8.662, 6.771], [7.625, 8.585, 8.404], [8.329, 6.72, 10.517], [3.032, 6.272, 11.218], [6.491, 9.029, 9.468], [8.011, 5.58, 8.198], [2.859, 3.557, 5.737], [8.404, 7.239, 6.243], [0.378, 7.387, 14.69], [5.014, 1.647, 7.212], [0.295, 8.404, 13.415], [10.093, 2.585, 11.845], [6.356, 9.006, 6.139], [0.539, 3.223, 7.934], [4.599, 8.04, 7.938], [6.099, 3.401, 10.8], [9.289, 4.343, 10.132], [6.281, 5.066, 10.86], [5.016, 5.669, 5.889], [3.93, 6.607, 8.364], [7.064, 9.665, 10.846], [1.237, 7.381, 9.19], [2.596, 4.778, 11.761], [9.648, 1.973, 6.205], [4.716, 5.544, 7.467], [0.997, 0.868, 10.36], [10.43, 6.488, 8.922], [6.643, 5.344, 5.805], [5.637, 10.237, 8.728], [2.336, 6.854, 8.122], [2.965, 3.714, 7.348], [6.07, 1.26, 8.359], [7.472, 2.888, 11.503], [6.775, 6.618, 10.955], [10.417, 3.417, 6.416], [4.815, 8.59, 6.409], [10.0, 9.523, 12.554], [9.85, 0.458, 8.448], [9.907, 9.481, 10.931], [8.466, 9.47, 13.058], [2.258, 2.186, 12.172], [1.72, 7.094, 10.708], [3.967, 4.629, 5.142], [7.546, 1.38, 7.712], [0.984, 8.976, 9.014], [6.996, 9.16, 12.399], [3.644, 0.997, 6.624], [3.87, 9.921, 6.194], [9.304, 4.615, 6.185], [4.668, 3.143, 11.547], [1.226, 3.705, 5.433], [9.066, 5.781, 9.422], [8.922, 3.661, 11.566], [8.76, 9.914, 6.366], [3.258, 1.998, 5.377], [0.143, 10.192, 9.638], [6.763, 7.45, 12.408], [5.978, 2.476, 9.46], [8.826, 4.768, 12.712], [7.175, 3.924, 17.329], [2.073, 2.758, 8.3], [9.366, 7.314, 15.424], [3.781, 9.894, 21.008], [8.665, 5.372, 14.562], [5.626, 1.133, 18.292], [2.028, 8.78, 21.294], [8.881, 1.158, 18.353], [4.03, 1.413, 15.933], [7.065, 6.892, 17.593], [5.547, 4.925, 19.295], [7.244, 9.551, 17.116], [1.646, 1.058, 17.762], [1.647, 7.707, 15.624], [1.755, 4.561, 15.148], [3.604, 5.117, 18.82], [9.126, 4.013, 19.188], [10.779, 0.867, 22.396], [9.028, 4.964, 22.823], [5.527, 4.964, 22.83], [9.783, 1.097, 15.752], [9.03, 2.158, 22.772], [2.031, 10.218, 22.82], [1.883, 6.489, 18.8], [3.732, 9.451, 17.284], [6.983, 1.891, 15.556], [10.778, 9.894, 21.007], [9.027, 10.216, 22.822], [5.528, 7.407, 22.773], [3.78, 6.114, 22.399], [10.776, 2.117, 20.812], [3.781, 0.863, 22.399], [2.026, 7.408, 22.765], [9.303, 3.938, 15.591], [2.025, 2.16, 22.769], [8.578, 2.353, 16.605], [10.89, 5.092, 18.759], [0.418, 0.37, 12.912], [7.279, 0.865, 22.399], [3.781, 4.644, 21.008], [9.027, 3.528, 21.297], [3.971, 3.46, 17.662], [7.275, 4.645, 21.009], [3.78, 2.117, 20.817], [5.529, 10.215, 22.826], [2.214, 8.112, 17.612], [7.273, 7.368, 20.817], [10.69, 9.161, 17.232], [7.276, 9.896, 21.007], [2.01, 3.894, 19.285], [10.778, 7.366, 20.812], [9.027, 8.78, 21.296], [7.277, 6.113, 22.401], [8.822, 8.103, 17.394], [6.698, 5.25, 14.694], [10.719, 10.492, 18.782], [5.792, 9.049, 19.241], [3.699, 1.462, 17.857], [2.031, 4.966, 22.822], [3.78, 7.367, 20.815], [5.532, 2.158, 22.775], [1.569, 2.738, 14.731], [9.03, 7.405, 22.766], [5.42, 8.114, 17.513], [7.174, 10.602, 18.932], [10.78, 4.642, 21.007], [5.529, 8.777, 21.298], [2.03, 3.528, 21.295], [10.78, 6.114, 22.396], [8.961, 9.176, 19.169], [7.483, 5.219, 18.745], [5.491, 8.254, 15.526], [5.528, 3.527, 21.299], [7.277, 2.119, 20.815], [1.083, 4.737, 16.944], [0.459, 5.847, 14.162], [1.314, 0.745, 15.42], [3.99, 6.731, 17.557], [3.713, 4.953, 14.99], [9.396, 6.434, 18.294], [5.772, 10.502, 15.367], [1.792, 9.236, 19.217], [4.988, 6.661, 14.147], [5.444, 3.583, 15.895]]}, "notes_on_the_results": {"known_limit": "Where our DFT code holds a lanthanide's 4f shell in the core, it uses pslibrary's PAW files with an added f projector. That projector was set by agreement with VASP, so a repeat in VASP isn't wholly independent. "}, "run_times": ["melt and quench of 2 cells with the learned potential PET-MAD, 64 runs (154 atoms): 2,962 to 6,970 s each on 4 vCPUs (AMD EPYC).", "r²SCAN relaxation in our DFT code, 128 runs (154 atoms): 125 to 928 s each on 16 vCPUs (AMD EPYC, Intel Xeon).", "HSE06 single point in our DFT code, 4 runs (154 atoms): 391 to 704 s each on 16 vCPUs (AMD EPYC, Intel Xeon)."]}